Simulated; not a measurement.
{"material": "amorphous SiO₂/largely crystalline HfO₂ with an oxide layer of 75% Cs and 25% Ga", "family": "dipole layers between amorphous silica and largely crystalline hafnia", "design": {"dopant": "Ga", "codopant": "Cs", "share": 75}, "added_cations_1e14_per_cm2": {"Cs": 5.44, "Ga": 1.81}, "method": "Learned potentials made this structure. NEP89 quenched the two films, and PET-MAD relaxed them, and then, with every mass set to 25 u, melted the middle of the stack at 5000 K, held it at 3200 K for 4.5 ps, cooled it to 1400 K in 9 ps and then to 100 K, and relaxed it. r²SCAN at 500 eV (PAW, Γ point, dipole correction) then relaxed it for up to 12 steps, towards 0.12 eV/Å. Atoms tagged 0 stayed where the potentials put them, and those tagged 2 moved as one body. The undoped stacks' and crystalline oxides' values were calculated beforehand in the DFT code, with the same PAW files. A threshold shift is the vacuum step of a blank, which is the same stack with a layer of HfO₂, less this stack's.", "check_against_measurements": "This method missed its check: for six elements, differences between mean shifts were 0.32 V off, where 0.25 was allowed and predicting no change gives 0.44. That supports a large change's direction, and not its size. The other quantities are unchecked. No measured shift was compared for Cs. No measured shift was compared for Ga.", "limits": "There is no silicon channel, gate metal or fixed charge, and the layer was put at the interface by hand. The potentials have no explicit long-range electrostatics. PET-MAD's energies favour large dipoles more than r²SCAN's do, so it probably exaggerates differences between layers. The slab's free faces can set its gap. The melt's height is fixed by an assumed volume for each oxide, which the added thickness mostly repeats.", "note": "This is one small glass. Its step scatters from glass to glass by 0.6 to 1.2 V, depending on the layer, so only the mean of many is a prediction. A state's shares are as the DFT code divides it among the atoms, and another division would give other shares.", "zero_of_the_shifts": "The blank only adds HfO₂ to HfO₂, which should shift nothing, yet its vacuum step lies 0.26 ± 0.05 V from that of the stack with no layer, for an unknown cause. So the zero of these shifts is unsure by about that much, and those from the blank were mostly more negative than the measured ones.", "threshold_shift_of_all_cells_V": {"mean": -1.679, "standard_error": 0.126, "cells": 123, "mean_from_the_stack_with_no_layer": -1.419}, "r2SCAN": {"vacuum_step_hafnia_less_silica_eV": -1.181, "slab_gap_eV": 3.221, "highest_filled_state_shares": {"O": 0.94, "Si": 0.0, "Hf": 0.03, "Ga": 0.01, "Cs": 0.02}, "lowest_empty_state_shares": {"O": 0.47, "Si": 0.0, "Hf": 0.39, "Ga": 0.05, "Cs": 0.09}, "threshold_shift_V": -0.5, "largest_force_left_eV_per_angstrom": 0.052, "dopants": {"Cs": {"effective_coordination_number": 5.85, "oxygen_bond_angstrom": 3.14, "share_of_its_oxygens_on_Si": 0.52, "share_of_its_oxygens_on_Hf": 0.48}, "Ga": {"effective_coordination_number": 5.07, "oxygen_bond_angstrom": 1.942, "share_of_its_oxygens_on_Si": 0.09, "share_of_its_oxygens_on_Hf": 0.91}}, "Si_O_Si_bridges": 46, "oxygens_on_one_Si": 4, "O_O_bonds": 0}, "structure_from_the_learned_potentials": {"cell_angstrom": [10.5, 10.5, 30.0], "elements": "O O Si O O Si O Si Si O O O Si O O O O O O O O O O Si O O O O O Si Si O Si Si O O O O Si O O O O Si Si O Si Si Si O O Si Si O Si O O O Si O O O Si O Si O O Si O O O Si O O Hf O O O Hf O Hf O O O O O O Hf O O Hf O O O O O Hf O Hf O Hf O Hf O Hf Hf O Hf Hf Hf O Hf O O Hf O O Hf O Hf O Hf O O O O O O O O Hf Hf O Hf O O O O Hf O Hf O O O Ga O O Cs Cs O Cs O Cs Ga O Cs Cs O", "tags": "10111001000001111011110001100110010111100010001010000010110100100001101012122121121112211211112112221122221222212121212211221221111211122221121211111111111111", "positions_angstrom": [[5.212, 7.525, 12.677], [4.267, 9.809, 8.77], [1.97, 1.742, 11.497], [9.881, 2.694, 13.864], [0.428, 2.267, 11.416], [1.011, 0.326, 6.723], [6.202, 9.382, 6.85], [7.478, 10.491, 11.834], [4.406, 6.244, 7.191], [1.91, 1.123, 5.621], [3.037, 5.492, 7.582], [6.726, 3.792, 5.162], [10.164, 8.204, 6.61], [1.164, 6.605, 9.94], [8.859, 0.654, 12.399], [1.843, 0.474, 12.511], [8.45, 3.091, 11.59], [7.624, 4.59, 7.58], [2.489, 9.256, 10.63], [6.33, 10.141, 12.926], [3.07, 2.774, 12.139], [2.575, 1.229, 10.056], [8.337, 10.475, 7.84], [10.288, 6.881, 9.151], [7.386, 8.302, 8.888], [2.163, 4.234, 9.406], [7.823, 8.991, 11.295], [5.408, 3.419, 7.443], [9.9, 5.67, 8.145], [2.325, 9.406, 12.303], [5.27, 8.975, 13.447], [10.489, 1.35, 7.428], [3.357, 1.663, 6.148], [2.367, 5.597, 10.339], [8.288, 2.269, 6.508], [2.142, 5.137, 11.882], [4.753, 4.955, 12.298], [3.057, 4.343, 14.325], [7.65, 7.7, 10.338], [9.252, 4.658, 5.658], [2.946, 2.609, 7.429], [0.332, 9.541, 5.997], [3.801, 9.561, 13.089], [2.288, 4.052, 7.757], [7.985, 3.82, 6.19], [8.599, 2.178, 9.144], [7.587, 2.522, 10.35], [4.647, 9.438, 7.229], [2.781, 10.256, 9.364], [0.233, 6.815, 5.975], [1.908, 10.267, 7.947], [6.268, 4.406, 8.433], [8.918, 1.454, 7.746], [4.84, 5.424, 5.826], [3.263, 4.299, 12.769], [10.433, 8.205, 8.224], [1.415, 8.355, 13.021], [6.523, 3.665, 9.847], [7.622, 9.087, 7.503], [9.111, 6.97, 10.281], [4.16, 0.255, 6.376], [5.475, 5.844, 8.4], [9.596, 2.189, 12.414], [4.175, 7.852, 6.982], [10.364, 5.351, 6.613], [8.543, 8.26, 6.45], [1.026, 4.237, 6.756], [5.056, 6.374, 11.529], [6.529, 6.604, 10.798], [4.233, 2.712, 5.232], [6.879, 1.105, 10.787], [5.255, 3.833, 5.847], [0.073, 2.456, 19.269], [6.667, 0.735, 24.778], [9.464, 4.289, 19.422], [6.67, 4.234, 24.788], [1.416, 0.733, 24.779], [8.359, 6.239, 19.41], [2.711, 9.475, 24.409], [8.558, 9.249, 19.982], [6.867, 5.819, 20.658], [9.437, 2.483, 23.019], [10.127, 7.229, 16.728], [3.146, 9.535, 19.144], [2.726, 4.229, 20.951], [9.108, 7.735, 24.831], [6.715, 5.981, 22.826], [4.155, 4.236, 19.579], [7.771, 1.218, 19.998], [6.712, 9.485, 22.821], [1.574, 6.026, 20.617], [2.901, 7.686, 20.831], [3.117, 5.936, 19.046], [5.519, 0.84, 21.211], [6.716, 2.491, 22.824], [0.395, 7.696, 21.18], [9.688, 0.423, 19.426], [1.464, 5.979, 22.826], [2.714, 2.479, 24.412], [6.668, 7.736, 24.78], [7.303, 1.769, 17.982], [0.217, 4.223, 21.18], [7.963, 9.481, 24.405], [4.184, 9.477, 23.019], [0.05, 0.733, 23.305], [7.964, 2.481, 24.409], [8.962, 0.784, 17.62], [7.964, 5.982, 24.411], [2.712, 5.977, 24.414], [0.049, 7.732, 23.305], [3.857, 7.729, 24.836], [4.163, 0.753, 19.587], [3.862, 4.227, 24.838], [5.573, 5.786, 19.176], [5.298, 7.729, 23.308], [5.635, 2.533, 19.159], [4.186, 5.979, 23.026], [9.348, 7.776, 18.33], [1.416, 7.729, 24.781], [0.053, 4.232, 23.309], [0.341, 5.712, 19.05], [6.832, 9.678, 20.712], [9.108, 0.729, 24.83], [9.435, 9.483, 23.013], [5.88, 7.761, 20.972], [3.856, 0.724, 24.832], [1.466, 2.489, 22.825], [4.813, 7.981, 17.409], [6.108, 0.608, 16.858], [2.744, 0.746, 20.969], [4.37, 7.711, 19.286], [5.303, 4.231, 23.312], [3.052, 2.49, 19.082], [1.558, 2.491, 20.691], [5.62, 9.738, 19.197], [4.189, 2.482, 23.025], [1.462, 9.48, 22.822], [9.112, 4.23, 24.832], [5.298, 0.729, 23.306], [0.389, 9.358, 18.981], [1.674, 9.318, 20.655], [1.419, 4.232, 24.787], [5.447, 4.2, 21.2], [9.436, 5.982, 23.022], [6.675, 2.582, 20.882], [5.618, 8.794, 14.995], [7.73, 8.463, 17.357], [0.634, 3.605, 16.161], [10.117, 5.994, 12.998], [8.245, 3.539, 17.899], [4.032, 1.509, 14.813], [7.923, 4.025, 20.737], [6.669, 5.857, 16.238], [6.108, 9.208, 16.834], [0.259, 0.674, 21.169], [2.505, 7.24, 15.659], [9.742, 9.835, 15.013], [3.807, 6.423, 10.437]]}, "structure_after_r2SCAN": {"cell_angstrom": [10.5, 10.5, 30.0], "elements": "O O Si O O Si O Si Si O O O Si O O O O O O O O O O Si O O O O O Si Si O Si Si O O O O Si O O O O Si Si O Si Si Si O O Si Si O Si O O O Si O O O Si O Si O O Si O O O Si O O Hf O O O Hf O Hf O O O O O O Hf O O Hf O O O O O Hf O Hf O Hf O Hf O Hf Hf O Hf Hf Hf O Hf O O Hf O O Hf O Hf O Hf O O O O O O O O Hf Hf O Hf O O O O Hf O Hf O O O Ga O O Cs Cs O Cs O Cs Ga O Cs Cs O", "tags": "10111001000001111011110001100110010111100010001010000010110100100001101012122121121112211211112112221122221222212121212211221221111211122221121211111111111111", "positions_angstrom": [[5.061, 7.567, 12.362], [4.267, 9.809, 8.77], [1.897, 1.719, 11.447], [9.846, 2.646, 13.806], [0.344, 2.209, 11.353], [1.011, 0.326, 6.723], [6.202, 9.382, 6.85], [7.356, 10.463, 11.777], [4.406, 6.244, 7.191], [1.91, 1.123, 5.621], [3.037, 5.492, 7.582], [6.726, 3.792, 5.162], [10.164, 8.204, 6.61], [1.152, 6.59, 9.937], [8.737, 0.619, 12.363], [1.772, 0.446, 12.449], [8.382, 3.053, 11.583], [7.624, 4.59, 7.58], [2.47, 9.233, 10.587], [6.127, 10.138, 12.788], [2.989, 2.75, 12.099], [2.546, 1.22, 10.027], [8.337, 10.475, 7.84], [10.288, 6.881, 9.151], [7.386, 8.302, 8.888], [2.114, 4.203, 9.396], [7.746, 8.944, 11.311], [5.408, 3.419, 7.443], [9.9, 5.67, 8.145], [2.197, 9.366, 12.235], [5.138, 8.901, 13.29], [10.489, 1.35, 7.428], [3.357, 1.663, 6.148], [2.33, 5.562, 10.318], [8.288, 2.269, 6.508], [2.146, 5.142, 11.881], [4.758, 4.909, 12.176], [3.179, 4.307, 14.274], [7.638, 7.669, 10.324], [9.252, 4.658, 5.658], [2.946, 2.609, 7.429], [0.332, 9.541, 5.997], [3.616, 9.443, 13.132], [2.288, 4.052, 7.757], [7.985, 3.82, 6.19], [8.599, 2.178, 9.144], [7.546, 2.494, 10.322], [4.647, 9.438, 7.229], [2.778, 10.252, 9.351], [0.233, 6.815, 5.975], [1.908, 10.267, 7.947], [6.268, 4.406, 8.433], [8.918, 1.454, 7.746], [4.84, 5.424, 5.826], [3.286, 4.263, 12.708], [10.433, 8.205, 8.224], [1.188, 8.338, 12.841], [6.498, 3.651, 9.836], [7.622, 9.087, 7.503], [9.111, 6.973, 10.274], [4.16, 0.255, 6.376], [5.475, 5.844, 8.4], [9.525, 2.123, 12.374], [4.175, 7.852, 6.982], [10.364, 5.351, 6.613], [8.543, 8.26, 6.45], [1.026, 4.237, 6.756], [5.033, 6.311, 11.366], [6.558, 6.51, 10.73], [4.233, 2.712, 5.232], [6.82, 1.072, 10.697], [5.255, 3.833, 5.847], [-0.385, 1.984, 18.798], [6.206, 0.239, 24.282], [8.986, 3.819, 18.98], [6.209, 3.738, 24.292], [0.955, 0.237, 24.283], [7.913, 5.746, 19.017], [2.25, 8.979, 23.914], [8.158, 8.786, 19.61], [6.392, 5.322, 20.181], [8.976, 1.986, 22.523], [9.727, 6.722, 16.286], [2.716, 9.033, 18.65], [2.276, 3.722, 20.45], [8.647, 7.238, 24.335], [6.254, 5.485, 22.331], [3.702, 3.731, 19.082], [7.316, 0.742, 19.514], [6.251, 8.988, 22.325], [1.13, 5.536, 20.138], [2.45, 7.192, 20.344], [2.64, 5.434, 18.544], [5.062, 0.33, 20.711], [6.255, 1.995, 22.329], [-0.063, 7.21, 20.667], [9.221, -0.06, 18.946], [1.003, 5.483, 22.331], [2.253, 1.982, 23.916], [6.207, 7.24, 24.284], [6.88, 1.363, 17.513], [-0.226, 3.744, 20.693], [7.502, 8.985, 23.909], [3.723, 8.981, 22.523], [-0.411, 0.236, 22.809], [7.503, 1.984, 23.913], [8.501, 0.338, 17.153], [7.503, 5.485, 23.916], [2.251, 5.48, 23.918], [-0.412, 7.235, 22.81], [3.396, 7.232, 24.341], [3.734, 0.258, 19.074], [3.401, 3.731, 24.343], [5.109, 5.28, 18.686], [4.837, 7.233, 22.813], [5.18, 2.07, 18.694], [3.725, 5.483, 22.53], [9.021, 7.228, 17.952], [0.954, 7.232, 24.286], [-0.408, 3.736, 22.813], [-0.145, 5.286, 18.595], [6.391, 9.17, 20.226], [8.647, 0.233, 24.334], [8.974, 8.987, 22.517], [5.409, 7.263, 20.475], [3.395, 0.227, 24.336], [1.005, 1.992, 22.33], [4.441, 7.497, 16.96], [5.63, 0.199, 16.498], [2.31, 0.259, 20.455], [3.929, 7.167, 18.802], [4.842, 3.735, 22.817], [2.602, 1.99, 18.554], [1.107, 1.99, 20.189], [5.212, 9.247, 18.683], [3.727, 1.985, 22.529], [1.001, 8.984, 22.327], [8.65, 3.734, 24.337], [4.836, 0.233, 22.811], [-0.047, 8.888, 18.478], [1.236, 8.838, 20.155], [0.958, 3.735, 24.291], [4.976, 3.71, 20.714], [8.975, 5.486, 22.527], [6.214, 2.087, 20.4], [5.636, 8.465, 14.727], [7.383, 7.989, 17.085], [0.526, 3.727, 16.055], [9.903, 5.781, 12.932], [7.801, 3.143, 17.444], [3.422, 1.368, 14.881], [7.453, 3.524, 20.278], [6.244, 5.434, 15.659], [5.782, 8.785, 16.593], [-0.174, 0.185, 20.67], [2.175, 7.112, 15.284], [9.272, 9.347, 14.765], [3.781, 6.336, 10.298]]}, "run_times": ["melt and quench of 2 cells with the learned potential PET-MAD, 64 runs (158 atoms): 3,193 to 6,081 s each on 4 vCPUs (AMD EPYC).", "r²SCAN relaxation, 125 runs (158 atoms): 126 to 1,366 s each on 16 vCPUs (AMD EPYC, Intel Xeon).", "HSE06 single point, 4 runs (158 atoms): 643 to 978 s each on 16 vCPUs (AMD EPYC, Intel Xeon)."]}